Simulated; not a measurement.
{"formula": "LiV3Co4Sb4", "space_group": "I-42m", "property": "Bader charges", "method": {"name": "r²SCAN, with Bader's analysis of the density", "program": "our DFT code", "known_error": "In our tests on over 100 crystals, our DFT code's and VASP's mean charges of an element differed by 0.01 e in the median, and by about 0.3 e at most, in perchlorates, where our DFT code's match a calculation with all the electrons."}, "notes": ["Sites are numbered by element in the order of the structure's list, and are given only where an element's atoms differ by 0.05 e or more.", "A Bader charge is not an oxidation state: in a salt it's usually smaller, and in an alloy it also counts how the atoms share the space.", "Our own script averages the atoms' charges, and gives any maximum of the density on a bond between two like atoms of a non-metal or metalloid to those atoms.", "The values leave out spin–orbit coupling."], "caution": "The crystal's structure or ground state is in some doubt; see the notes after the results.", "values": {"mean_charges_e": {"Li": 0.85, "V": 1.08, "Co": -0.76, "Sb": -0.26}, "charges_of_unlike_sites_e": {"Sb1": -0.34, "Sb2": -0.18}, "mean_basin_volumes_Å3": {"Li": 3.2, "V": 11.1, "Co": 14.9, "Sb": 23.7}}, "structure": {"cell": {"a": 5.76, "c": 11.497}, "sites": [["Li", "2a", 0, 0, 0], ["V", "2b", 0, 0, 0.5], ["V", "4d", 0, 0.5, 0.25], ["Co", "8i", 0.2326, 0.2326, 0.369], ["Sb", "4c", 0, 0.5, 0], ["Sb", "4e", 0, 0, 0.2373]], "relaxed_in": "r²SCAN", "starting_structure": "a calculated one from the Open Quantum Materials Database"}, "ground_state": {"method": "r²SCAN", "program": "our DFT code", "energy_above_hull_meV_per_atom": 0, "magnetic_order": "none"}, "notes_on_the_results": {"notes": ["The remaining notes are on the crystal's structure and ground state.", "Without spin–orbit coupling, a narrow gap in r²SCAN of a compound of Sb, Te, Hg or Tl can be too wide as well as too narrow."]}, "run_times": {"this_property": ["Our DFT code, r²SCAN single point with Bader charges (12 atoms, 200 k-points): 83 s on 4 vCPUs (Intel Xeon)."]}}